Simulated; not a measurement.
{"formula": "CuPtF6", "space_group": "Cc", "property": "refractive index and optical absorption", "method": {"name": "r²SCAN by independent particles, moved to HSE06's gap, without excitons, local fields, phonons or spin–orbit coupling", "program": "dft", "known_error": "We have no test on magnets, and in our tests on 54 other crystals with direct gaps over 1.2 eV, it missed the refractive index measured below the gap by 3% on average."}, "notes": ["The onsets share the error of HSE06's gap. In our tests on 44 magnetic insulators of 3d metals, HSE06 missed the measured gap, mostly an edge of absorption, by 0.7 eV on average, and was usually too wide.", "Coordinates of k are in the reciprocal axes of the conventional cell.", "The remaining notes are on the crystal's structure and ground state.", "r²SCAN can choose the wrong magnetic order, or give one to a crystal that really has none."], "caution": "Some of these results are doubtful; see the notes after them.", "structure": {"cell": {"a": 4.86, "b": 8.463, "c": 9.296, "beta": 90.16}, "sites": [["Cu", "4a", 0, 0.1677, 0], ["Pt", "4a", 0.0138, 0.4823, 0.7496], ["F", "4a", 0.1714, 0.3164, 0.8745], ["F", "4a", 0.1799, 0.355, 0.3713], ["F", "4a", 0.1938, 0.012, 0.3707], ["F", "4a", 0.3429, 0.1747, 0.1251], ["F", "4a", 0.3452, 0.4833, 0.6263], ["F", "4a", 0.3617, 0.1461, 0.6293]], "relaxed_in": "r²SCAN", "starting_structure": "a calculated one from the Alexandria database"}, "values": {"refractive_index_at_long_wavelengths": 1.81, "electronic_permittivity": 3.27, "refractive_index_at_589_nm": 1.86, "refractive_index_at_589_nm_by_polarisation": {"at 6° from a": 1.83, "along b": 1.85, "nearly perpendicular to the ab plane": 1.89}, "birefringence_at_long_wavelengths": 0.057, "birefringence_at_589_nm": 0.067, "abbe_number": 21, "onset_of_direct_absorption_at_1_per_μm_eV": 3.63, "onset_above_band_gap_eV": 0.01, "onset_of_direct_absorption_at_10_per_μm_eV": 3.67, "direct_absorption_at_589_nm_per_μm": 0, "efficiency_of_an_ideal_solar_cell_0.5_μm_thick_by_direct_absorption_percent": 0.7}, "ground_state": {"method": "r²SCAN", "program": "dft", "energy_above_hull_meV_per_atom": 0, "magnetic_order": "ferromagnetic", "kind_of_order_is_decided_in_this_method": false}, "notes_on_the_results": {"notes": ["Every transition is moved up by 2.68 eV, which makes the least direct gap 3.63 eV, as in HSE06. That is also its band gap, to within 0.02 eV.", "The transition across r²SCAN's least direct gap, at a point near k = (0.33, 0, 0.1), is weak: its Kane energy 2|p|²/m is 0.02 eV, as a mean over polarisations. No transition at that point up to 3.0 eV higher has a mean Kane energy of 1 eV. But absorption is strong just above that gap, so the transition across the least direct gap doesn't describe the edge.", "The polarisations' onsets lie close together: their spread, from where one reaches 1 per μm to where all do, is 0.01 eV.", "Up to 11 eV, the mean ε₂, smoothed by 0.1 eV, has 6 peaks, of which the lowest in energy and the most prominent are 1.0 at 3.7 eV, 2.4 at 5.3 eV, 3.6 at 8.8 eV and 4.2 at 10.5 eV.", "The shift exceeds the gap that it corrects, so the strength of the absorption near the edge is uncertain. Where that absorption is strong, the index is uncertain too, even at long wavelengths. In a magnet one shift for all transitions is crude, and those within an ion's own shell, which colour many such crystals, are missing. If p, d or f levels of Pt form a band edge, spin–orbit coupling mixes them, which can brighten a weak or forbidden transition, though not one that parity forbids.", "The remaining notes are on the crystal's structure and ground state.", "The crystal's relaxation began in space group P-31c with 16 atoms in the primitive cell, and didn't keep that symmetry.", "Without a U, the gap in r²SCAN of a compound with moments on an open d shell can be several times too narrow."]}, "run_times": {"this_property": ["HSE06 single point with band energies (16 atoms, 48 k-points, bands at 10 k-points, spin-polarised): 76 s on 16 vCPUs (AMD EPYC).", "r²SCAN single point with independent-particle optics (16 atoms, 240 k-points, 120-point k-mesh for the optics, 134 bands, k·p interpolation between the k-points, spin-polarised): 45 s on 16 vCPUs (AMD EPYC).", "r²SCAN single point with independent-particle optics (16 atoms, 240 k-points, 1 k-point for the optics, 31 empty bands, spin-polarised): 68 s on 16 vCPUs (AMD EPYC).", "Together these used 50 vCPU-minutes."]}}